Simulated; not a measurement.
{"formula": "TlTbSe2", "space_group": "R-3m", "property": "refractive index and optical absorption", "method": {"name": "r²SCAN+rVV10 by independent particles, moved to HSE06's gap, without excitons, local fields, phonons or spin–orbit coupling", "program": "our DFT code"}, "notes": ["If p, d or f levels of Tl form a band edge, spin–orbit coupling mixes them, which can brighten a weak or forbidden transition, though not one that parity forbids. The 4f electrons of Tb are held in the core, so every transition from or to them is missing, and the real crystal can absorb light below these onsets.", "The onsets share the error of HSE06's gap. In our tests on six semiconductors with 4f electrons in the core, HSE06's gap was narrower than the measured one, mostly an edge of absorption, by 0.35 eV on average and by up to 0.6.", "Coordinates of k are in the reciprocal axes of the conventional cell.", "The remaining notes are on the crystal's structure and ground state.", "Tb is calculated as trivalent, with its 4f electrons held in the core, so their moment and levels are left out. Its PAW file is pslibrary's, regenerated with an added f projector that was set by agreement with VASP.", "The gap in r²SCAN+rVV10 is typically 20 to 30% too narrow, by our tests.", "The ground state's values with spin–orbit coupling are our DFT code's without it, plus the changes that VASP finds in r²SCAN, since our DFT code can't add it with our PAW files that hold 4f electrons in the core."], "caution": "Some of these results are doubtful; see the notes after them.", "values": {"refractive_index_at_long_wavelengths": 2.76, "electronic_permittivity": 7.6, "refractive_index_at_589_nm": 3.03, "refractive_index_at_589_nm_by_polarisation": {"across c": 2.99, "along c": 3.11}, "birefringence_at_long_wavelengths": 0.09, "birefringence_at_589_nm": 0.118, "abbe_number": null, "onset_of_direct_absorption_at_1_per_μm_eV": 2.74, "onset_above_band_gap_eV": 1.02, "onset_of_direct_absorption_at_10_per_μm_eV": 3.35, "direct_absorption_at_589_nm_per_μm": 0, "efficiency_of_an_ideal_solar_cell_0.5_μm_thick_by_direct_absorption_percent": 4.9}, "structure": {"cell": {"a": 4.147, "c": 23.076}, "sites": [["Tl", "3a", 0, 0, 0], ["Tb", "3b", 0, 0, 0.5], ["Se", "6c", 0, 0, 0.2356]], "relaxed_in": "r²SCAN+rVV10", "starting_structure": "a calculated one from the Materials Project"}, "ground_state": {"method": "r²SCAN+rVV10", "program": "our DFT code", "energy_above_hull_meV_per_atom": 0, "magnetic_order_without_4f_moments": "none"}, "notes_on_the_results": {"notes": ["Every transition is moved up by 0.20 eV, which makes the least direct gap 2.52 eV, as in HSE06. The band gap in HSE06 is 1.72 eV, and without phonons nothing is absorbed between the two.", "The transition across r²SCAN+rVV10's least direct gap, at the zone-boundary point k = (0, 0, 1.5), is weak: its Kane energy 2|p|²/m is 0.93 eV, as a mean over polarisations (0.00 across c and 2.8 along c). The first transition at that point whose mean Kane energy is 1 eV or more lies 0.90 eV higher.", "The polarisations' onsets lie close together: their spread, from where one reaches 1 per μm to where all do, is 0.08 eV.", "Up to 10 eV, the mean ε₂, smoothed, has peaks of 15 at 3.8 eV, 15 at 4.5 eV and 3.5 at 8.0 eV.", "The mean index rises by 0.2721 from 656 to 486 nm, for an Abbe number of 7.5, which doesn't count, since the crystal absorbs at or near those wavelengths.", "Sunlight (AM1.5G) offers 21.9 mA/cm² above the band gap of 1.72 eV, of which a film 500 nm thick on a mirror, with no reflection at its front, absorbs 3.9 by direct transitions. With only the radiative loss of a perfect absorber with that gap, a film's efficiency would be 4.9%. With so indirect a gap a real film also absorbs with a phonon's help, as silicon does, and could be far more efficient.", "Spin–orbit coupling, which is left out, narrows the least direct gap by an estimated 0.17 eV, and may move the onsets by as much."], "on_the_method": {"known_error": "We have no test with 4f electrons held in the core, and in our tests on 54 other crystals with direct gaps over 1.2 eV, it missed the refractive index measured below the gap by 3% on average."}}, "run_times": {"this_property": ["Our DFT code, HSE06 single point with band energies (4 atoms, 196 k-points, bands at 3 k-points): 59 s on 16 vCPUs (AMD EPYC).", "Our DFT code, r²SCAN+rVV10 single point with independent-particle optics, 2 runs (4 atoms, 196 k-points): 11 s (1 k-point for the optics, 14 empty bands) and 2.1 min (26 empty bands) on 4 vCPUs (AMD EPYC).", "Together these used 25 vCPU-minutes."]}}